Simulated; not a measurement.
{"material": "amorphous Al₀.₆Ga₀.₄O₀.₉₁N₀.₃₉ on GaN", "family": "amorphous insulators on GaN and silicon carbide", "design": {"channel": "GaN", "host": "Al", "guest": "Ga", "share": 0.4, "nitrogen": 0.3}, "what": "one cell of amorphous Al₀.₆Ga₀.₄O₀.₉₁N₀.₃₉", "formula": "Al33Ga22N21O51", "method": "Quenched from the melt with the learned potential PET-MAD, which also gave the vibrations, and relaxed with its cell in r²SCAN (our DFT code). The gap with vibrations is from one snapshot, so its difference from the gap at rest is noisy. A gap is at Γ. It passes over one filled level for every 20 anions, and up to as many empty ones that are spread over fewer than ten atoms. The optical permittivity is from r²SCAN in VASP.", "check_against_measurements": {"summary": "Barriers for holes were compared with 18 photoemission values from three groups, mostly of simple oxides on GaN. A change of insulator within one group's values was 0.63 eV off, against 1.03 eV for predicting no change, but among the metal oxides alone it was hardly better than predicting no change. Barriers for electrons failed the same check (1.6 eV off, no better than no change), and oxynitrides, the interface's own dipole and the other properties are unchecked.", "properties": {"barrier for holes": {"bar": "missed, with an error in a change of 0.63 eV, where 0.5 was allowed and predicting no change gives 1.03", "least_change_taken_as_resolved": "0.65 eV"}}, "failed": {"barrier for electrons": "an error in a change of 1.63 eV, against a bar of 0.50 and 1.60 for predicting no change"}}, "known_limit": "Against 12 measured cases on GaN and SiC, ten of this method's conduction edges were within about 0.8 eV, as often high as low. MgO's was about 3 eV too low, and that of an oxide of Al and Ti 1.5 eV too high. So a change in the barrier for electrons between insulators was no better than predicting none.", "caveats": ["By our own rule, a cell is partly crystallised if its cations' strongest Bragg peak is over half a perfect crystal's. Glassy ones have 0.15 to 0.4 of it, and some lie between.", "The hybrid's gaps of these glasses can miss those of real films by about 2 eV either way. Silica's is 9.9 eV against a measured 8.9 (Afanas'ev and Stesmans, 2000), and MgO's barriers on GaN are 2.3 eV for holes and 0.1 for electrons, against a measured 1.2 and 2.8 (Supardan and colleagues, 2019)."], "quench_ps": 14.4, "partly_crystallised": false, "density_g_cm3": 4.161, "optical_permittivity_zz": 3.762, "gap_ev": {"r2scan": 2.821, "hse06": 3.792, "dielectric_dependent_pbe0": 4.672, "dielectric_dependent_pbe0_with_vibrations": 4.347}, "cations": {"Al": {"anions_around": 4.545, "median_bond_angstrom": 1.853}, "Ga": {"anions_around": 4.227, "median_bond_angstrom": 1.925}}, "largest_force_left_ev_angstrom": 0.05, "structure_from_learned_potential": {"lattice_angstrom": [[11.223, 0.0, 0.0], [0.0, 11.223, 0.0], [0.0, 0.0, 11.223]], "sites_fractional": [["Al", 0.0174, 0.3647, 0.1341], ["N", 0.5275, 0.8194, 0.7455], ["O", 0.4747, 0.6402, 0.5153], ["Ga", 0.2004, 0.6066, 0.7641], ["Al", 0.8071, 0.8179, 0.3704], ["Al", 0.1611, 0.6468, 0.5133], ["O", 0.9892, 0.279, 0.8244], ["Al", 0.3397, 0.2067, 0.6331], ["O", 0.4235, 0.1649, 0.0418], ["O", 0.8987, 0.8561, 0.5222], ["N", 0.156, 0.4381, 0.7606], ["N", 0.8731, 0.4831, 0.7779], ["Ga", 0.889, 0.3605, 0.3977], ["O", 0.155, 0.8923, 0.2615], ["Al", 0.3361, 0.4051, 0.7975], ["N", 0.7299, 0.3142, 0.3136], ["Al", 0.403, 0.9397, 0.7657], ["N", 0.8542, 0.0579, 0.9146], ["N", 0.6031, 0.1853, 0.549], ["O", 0.4086, 0.0619, 0.6622], ["O", 0.5568, 0.093, 0.3474], ["Al", 0.0672, 0.8754, 0.391], ["Ga", 0.9695, 0.6129, 0.3151], ["O", 0.7207, 0.6523, 0.0825], ["O", 0.3743, 0.8009, 0.3129], ["N", 0.5011, 0.9098, 0.4799], ["O", 0.0935, 0.0927, 0.8726], ["O", 0.6479, 0.2366, 0.0331], ["Ga", 0.072, 0.6305, 0.0186], ["Al", 0.012, 0.4361, 0.8509], ["O", 0.2957, 0.8207, 0.0987], ["O", 0.0708, 0.8715, 0.9943], ["Ga", 0.2829, 0.2575, 0.0018], ["Ga", 0.6433, 0.8906, 0.8556], ["Ga", 0.3177, 0.5478, 0.0189], ["N", 0.7143, 0.2493, 0.7528], ["Al", 0.8478, 0.0028, 0.5469], ["Al", 0.5052, 0.3242, 0.0611], ["O", 0.0717, 0.1045, 0.3781], ["O", 0.8295, 0.6669, 0.6653], ["Al", 0.5439, 0.9309, 0.3136], ["O", 0.2736, 0.759, 0.5325], ["N", 0.9323, 0.906, 0.303], ["Al", 0.1332, 0.2223, 0.787], ["Al", 0.7928, 0.6294, 0.8237], ["Al", 0.4082, 0.7752, 0.4621], ["O", 0.7749, 0.8004, 0.8533], ["O", 0.6362, 0.6011, 0.857], ["Al", 0.5833, 0.5981, 0.0234], ["N", 0.458, 0.9783, 0.1843], ["Al", 0.0286, 0.8925, 0.1564], ["O", 0.5193, 0.6858, 0.1543], ["Al", 0.3693, 0.7075, 0.1854], ["O", 0.0444, 0.4812, 0.249], ["O", 0.3617, 0.1746, 0.4736], ["N", 0.4226, 0.3477, 0.6655], ["N", 0.2185, 0.4966, 0.4894], ["Ga", 0.7653, 0.2485, 0.1548], ["O", 0.2796, 0.2365, 0.8364], ["Al", 0.6571, 0.6915, 0.2275], ["O", 0.8615, 0.8646, 0.0758], ["Al", 0.4892, 0.6559, 0.8019], ["O", 0.6259, 0.9425, 0.0154], ["O", 0.8278, 0.6885, 0.2706], ["O", 0.8993, 0.2798, 0.0593], ["Al", 0.4778, 0.0027, 0.0284], ["Al", 0.8615, 0.7068, 0.1041], ["O", 0.885, 0.5327, 0.4381], ["Ga", 0.2095, 0.4809, 0.3027], ["Al", 0.6792, 0.1797, 0.4029], ["O", 0.6328, 0.5652, 0.3229], ["O", 0.0144, 0.7018, 0.1554], ["Ga", 0.0979, 0.1053, 0.5362], ["O", 0.9515, 0.086, 0.6288], ["N", 0.1728, 0.2202, 0.626], ["O", 0.2773, 0.0972, 0.2372], ["O", 0.5866, 0.4558, 0.0986], ["N", 0.367, 0.5691, 0.7265], ["O", 0.6869, 0.4721, 0.5828], ["N", 0.9396, 0.3603, 0.5683], ["O", 0.7814, 0.0851, 0.1848], ["O", 0.0702, 0.7111, 0.4034], ["O", 0.1276, 0.9385, 0.5321], ["Ga", 0.5862, 0.415, 0.2751], ["Al", 0.1429, 0.184, 0.2531], ["N", 0.2058, 0.6577, 0.9275], ["Ga", 0.7185, 0.1617, 0.9022], ["Ga", 0.3758, 0.3055, 0.3715], ["Ga", 0.9602, 0.0395, 0.7864], ["O", 0.6972, 0.7464, 0.4863], ["O", 0.6026, 0.0536, 0.8221], ["O", 0.2569, 0.8745, 0.7655], ["Ga", 0.2343, 0.8328, 0.9445], ["Ga", 0.9786, 0.1345, 0.0052], ["O", 0.1448, 0.2627, 0.0978], ["O", 0.464, 0.4249, 0.4384], ["O", 0.9731, 0.2708, 0.2729], ["O", 0.2189, 0.315, 0.3207], ["O", 0.9749, 0.8748, 0.7676], ["Ga", 0.6109, 0.8443, 0.5931], ["O", 0.0369, 0.4667, 0.006], ["Ga", 0.6304, 0.5927, 0.4822], ["Ga", 0.9204, 0.0754, 0.2902], ["Al", 0.9439, 0.7696, 0.6517], ["Al", 0.1839, 0.8359, 0.6378], ["O", 0.0304, 0.0649, 0.1476], ["N", 0.3747, 0.397, 0.967], ["Ga", 0.5907, 0.3347, 0.6369], ["N", 0.0932, 0.6966, 0.6547], ["Al", 0.4811, 0.075, 0.5029], ["O", 0.4449, 0.6419, 0.9539], ["Al", 0.6544, 0.1115, 0.6836], ["Al", 0.3006, 0.9303, 0.2183], ["Al", 0.3864, 0.4999, 0.5654], ["Al", 0.8528, 0.5152, 0.6039], ["N", 0.6785, 0.8558, 0.2671], ["N", 0.2856, 0.5692, 0.1845], ["O", 0.7195, 0.9749, 0.632], ["O", 0.3839, 0.946, 0.921], ["O", 0.9196, 0.6769, 0.9464], ["Al", 0.4334, 0.1362, 0.2134], ["N", 0.4704, 0.2955, 0.2286], ["Ga", 0.8606, 0.3196, 0.7205], ["O", 0.8123, 0.0958, 0.4267], ["Al", 0.9182, 0.8463, 0.9199], ["Al", 0.7331, 0.9417, 0.1352], ["Ga", 0.1151, 0.3865, 0.5922]]}, "structure_after_r2scan": {"lattice_angstrom": [[11.229, -0.032, 0.086], [-0.032, 11.31, 0.103], [0.086, 0.103, 11.107]], "sites_fractional": [["Al", 0.0183, 0.3612, 0.1365], ["N", 0.5289, 0.819, 0.7472], ["O", 0.4769, 0.6405, 0.5129], ["Ga", 0.2033, 0.6059, 0.7637], ["Al", 0.8059, 0.8199, 0.3681], ["Al", 0.1608, 0.6493, 0.513], ["O", 0.991, 0.2793, 0.829], ["Al", 0.3397, 0.2061, 0.635], ["O", 0.4256, 0.1652, 0.0406], ["O", 0.9013, 0.8578, 0.5215], ["N", 0.1571, 0.4389, 0.7612], ["N", 0.874, 0.4814, 0.7801], ["Ga", 0.8924, 0.3638, 0.396], ["O", 0.1522, 0.8946, 0.2572], ["Al", 0.3354, 0.4047, 0.7971], ["N", 0.7315, 0.3167, 0.3123], ["Al", 0.404, 0.938, 0.7665], ["N", 0.8487, 0.0634, 0.9122], ["N", 0.6021, 0.1863, 0.5478], ["O", 0.4073, 0.0611, 0.6627], ["O", 0.5585, 0.0942, 0.3453], ["Al", 0.0646, 0.8793, 0.3906], ["Ga", 0.9693, 0.6153, 0.3161], ["O", 0.7198, 0.6544, 0.0833], ["O", 0.368, 0.7985, 0.3143], ["N", 0.5001, 0.9107, 0.4796], ["O", 0.0894, 0.0882, 0.8689], ["O", 0.647, 0.2413, 0.0314], ["Ga", 0.0731, 0.6261, 0.0208], ["Al", 0.013, 0.4353, 0.8526], ["O", 0.2976, 0.8189, 0.0983], ["O", 0.0716, 0.8668, 0.9936], ["Ga", 0.2853, 0.2559, 0.003], ["Ga", 0.6458, 0.8901, 0.8553], ["Ga", 0.3173, 0.5461, 0.0185], ["N", 0.713, 0.2503, 0.7502], ["Al", 0.8499, 0.003, 0.5438], ["Al", 0.5054, 0.3267, 0.0616], ["O", 0.0735, 0.0985, 0.3776], ["O", 0.8307, 0.6654, 0.6658], ["Al", 0.5461, 0.9349, 0.3127], ["O", 0.2751, 0.7577, 0.5364], ["N", 0.9308, 0.9095, 0.3002], ["Al", 0.132, 0.2185, 0.7878], ["Al", 0.7945, 0.6272, 0.8257], ["Al", 0.4091, 0.775, 0.4627], ["O", 0.777, 0.7997, 0.8528], ["O", 0.6372, 0.6007, 0.858], ["Al", 0.5828, 0.5996, 0.0257], ["N", 0.4569, 0.9784, 0.185], ["Al", 0.0273, 0.8998, 0.1527], ["O", 0.5173, 0.6835, 0.1588], ["Al", 0.3666, 0.7057, 0.1874], ["O", 0.0367, 0.4743, 0.2579], ["O", 0.3628, 0.1748, 0.4743], ["N", 0.4214, 0.3476, 0.6636], ["N", 0.2179, 0.4999, 0.489], ["Ga", 0.7627, 0.2506, 0.1534], ["O", 0.2771, 0.2371, 0.8369], ["Al", 0.6555, 0.6937, 0.2291], ["O", 0.8635, 0.8632, 0.0735], ["Al", 0.4909, 0.6544, 0.8018], ["O", 0.6266, 0.9425, 0.0154], ["O", 0.8264, 0.6914, 0.2727], ["O", 0.8994, 0.2827, 0.06], ["Al", 0.4786, 0.0043, 0.0268], ["Al", 0.8612, 0.7061, 0.1066], ["O", 0.8818, 0.535, 0.44], ["Ga", 0.2056, 0.4795, 0.3063], ["Al", 0.6798, 0.1812, 0.4008], ["O", 0.6366, 0.5648, 0.3239], ["O", 0.0122, 0.6931, 0.1571], ["Ga", 0.1013, 0.1045, 0.5363], ["O", 0.9512, 0.0859, 0.626], ["N", 0.1727, 0.2205, 0.6254], ["O", 0.2772, 0.0972, 0.2368], ["O", 0.5856, 0.4572, 0.0997], ["N", 0.3698, 0.5673, 0.7264], ["O", 0.6863, 0.4729, 0.5854], ["N", 0.9407, 0.3622, 0.5687], ["O", 0.7808, 0.0869, 0.1797], ["O", 0.0691, 0.7141, 0.4038], ["O", 0.1299, 0.9378, 0.5331], ["Ga", 0.5855, 0.4163, 0.2774], ["Al", 0.1455, 0.1849, 0.2555], ["N", 0.2068, 0.6554, 0.9275], ["Ga", 0.7136, 0.1628, 0.9014], ["Ga", 0.3749, 0.3055, 0.3706], ["Ga", 0.9561, 0.037, 0.785], ["O", 0.6983, 0.7489, 0.4875], ["O", 0.6023, 0.053, 0.8209], ["O", 0.2591, 0.8696, 0.7674], ["Ga", 0.2346, 0.8286, 0.9451], ["Ga", 0.9718, 0.1386, 0.0002], ["O", 0.148, 0.2648, 0.1013], ["O", 0.4619, 0.4271, 0.4329], ["O", 0.9748, 0.2637, 0.2744], ["O", 0.217, 0.3144, 0.3259], ["O", 0.9766, 0.8746, 0.7662], ["Ga", 0.6112, 0.846, 0.5926], ["O", 0.0387, 0.4646, 0.0084], ["Ga", 0.6343, 0.5948, 0.4832], ["Ga", 0.9208, 0.0788, 0.2864], ["Al", 0.944, 0.7692, 0.6512], ["Al", 0.1839, 0.8346, 0.6401], ["O", 0.0284, 0.0663, 0.14], ["N", 0.3751, 0.3967, 0.967], ["Ga", 0.5904, 0.3337, 0.6369], ["N", 0.0924, 0.6958, 0.6571], ["Al", 0.4809, 0.0755, 0.5028], ["O", 0.4454, 0.6419, 0.9556], ["Al", 0.6566, 0.1123, 0.6814], ["Al", 0.3001, 0.9286, 0.2177], ["Al", 0.388, 0.5009, 0.563], ["Al", 0.8531, 0.5151, 0.6056], ["N", 0.6781, 0.8573, 0.265], ["N", 0.2805, 0.5683, 0.1844], ["O", 0.7197, 0.9761, 0.6303], ["O", 0.3837, 0.9495, 0.9213], ["O", 0.9205, 0.6737, 0.9464], ["Al", 0.4335, 0.1354, 0.2135], ["N", 0.4709, 0.294, 0.2286], ["Ga", 0.8616, 0.3196, 0.7233], ["O", 0.8111, 0.0963, 0.4239], ["Al", 0.9224, 0.8379, 0.9183], ["Al", 0.7364, 0.9437, 0.1313], ["Ga", 0.1159, 0.3878, 0.5935]]}, "run_times": ["r²SCAN and HSE06 on the channel's crystal in our DFT code (4 atoms): 11 s on 16 vCPUs (Intel Xeon).", "melt, quench and vibrations of the glass with PET-MAD, 6 runs (127 atoms): 2,342 to 5,694 s each on 4 vCPUs (AMD EPYC).", "r²SCAN relaxation of the glass in our DFT code, 6 runs (127 atoms): 128 to 380 s each on 16 vCPUs (AMD EPYC, Intel Xeon).", "levels of the glass in our DFT code, once with HSE06 and twice with dielectric-dependent PBE0, 6 runs (127 atoms): 164 to 456 s each on 16 vCPUs (AMD EPYC, Intel Xeon).", "melt and quench of the insulator on the channel with PET-MAD, 10 runs (314 atoms): 1,234 to 1,702 s each on 16 vCPUs (AMD EPYC).", "r²SCAN relaxation of the stack in our DFT code, 10 runs (404 atoms): 405 to 1,304 s each on 16 vCPUs (Intel Xeon)."]}